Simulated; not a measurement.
{"formula": "Ca12PdZn6", "space_group": "Im-3", "property": "plasma frequency and Fermi velocity", "method": {"name": "r²SCAN", "program": "The DFT code and BoltzTraP2 26.3.1", "known_error": "In our tests on 28 metals, its plasma frequencies missed the measured ones by 13% in the median and were mostly too high, most of all in the magnets Fe and FeSn, at 1.7 and 2.6 times the measured."}, "notes": ["BoltzTraP2 interpolated the bands from 433 irreducible k-points. The sums over the Fermi surface are at 300 K, without spin–orbit coupling. The plasma frequency is Drude's, unscreened. All electrons are taken to have one mean free path λ, which isn't calculated. Correlations that make electrons heavier are left out."], "values": {"plasma_frequency_eV": 2.43, "rms_fermi_velocity_1e5_m_per_s": 2.79, "resistivity_times_mean_free_path_1e-16_ohm_m2": 26.0}, "structure": {"cell": {"a": 10.391}, "sites": [["Ca", "24g", 0, 0.1841, 0.2893], ["Pd", "2a", 0, 0, 0], ["Zn", "12e", 0.1208, 0, 0.5]], "relaxed_in": "r²SCAN", "starting_structure": "a calculated one from the Alexandria database"}, "ground_state": {"method": "r²SCAN", "program": "dft", "energy_above_hull_meV_per_atom": 83, "magnetic_order": "none"}, "notes_on_the_results": {"notes": ["On their own k-mesh, these sums have 0.86 states per eV and atom at the Fermi level."]}, "run_times": {"this_property": ["r²SCAN single point with band energies, 9 runs (19 atoms, 5×5×5 k-mesh): from 11 s (bands at 76 k-points) to 98 s (bands at 320 k-points) on 16 vCPUs, summing to 7.8 min.", "BoltzTraP2, band interpolation and Boltzmann transport, 5 runs (19 atoms, 13 bands): from 2 s (18 irreducible k-points) to 5 s (433 irreducible k-points) on 4 vCPUs (AMD EPYC), summing to 15 s.", "Together these used 2.1 vCPU-hours."]}}